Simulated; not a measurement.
{"formula": "BaZn2Ga", "space_group": "Amm2", "property": "relaxed structure and formation energy", "method": {"name": "r²SCAN", "program": "dft", "known_error": "On alloys and other crystals with few anions or none in our tests, it missed measured formation enthalpies by 0.05 eV per atom and volumes by 1.5% on average. Its competing phases and elements may have used any of our builds. Put on one zero, their energies agreed within 0.13 meV per atom in nine of ten, but about one magnetic run in fifty ended in another state."}, "notes": ["A learned potential took the relaxation's first steps, and DFT finished it. No distortion of lower symmetry was looked for, except any that an order of spins or orbitals brings, so the crystal may be unstable against one.", "The hull is built from a list of measured and predicted phases of these elements, in the same method. Most of those were relaxed by a learned potential and then loosely by DFT, which in a few left the potential's cell as it was.", "The states at the Fermi level are averaged over about 0.1 eV.", "A label such as Ba1 counts that element's sites, in the structure's order.", "The formation energy is relative to bcc Ba, hcp Zn and α-Ga.", "Our list of phases has no other structure of this formula, so none was compared."], "structure": {"cell": {"a": 7.253, "b": 4.213, "c": 12.481}, "sites": [["Ba", "2a", 0, 0, 0], ["Ba", "2b", 0.5, 0, 0.0834], ["Zn", "2a", 0, 0, 0.275], ["Zn", "2b", 0.5, 0, 0.7998], ["Zn", "4c", 0.181, 0, 0.7247], ["Ga", "4c", 0.3164, 0, 0.3666]], "relaxed_in": "r²SCAN", "before_relaxation": {"source": "a calculated one from the Alexandria database", "space_group": "Amm2", "cell": {"a": 7.27, "b": 4.315, "c": 12.565}, "sites": [["Ba", "2a", 0, 0, 0], ["Ba", "2b", 0.5, 0, 0.0973], ["Zn", "2a", 0, 0, 0.2755], ["Zn", "2b", 0.5, 0, 0.815], ["Zn", "4c", 0.1835, 0, 0.7236], ["Ga", "4c", 0.3146, 0, 0.3803]]}}, "values": {"formation_energy_eV_per_atom": -0.319, "energy_above_hull_meV_per_atom": 59, "cohesive_energy_eV_per_atom": 2.27, "band_gap_eV": 0.0, "states_at_fermi_level_per_eV_per_atom": 0.45, "unenhanced_sommerfeld_coefficient_mJ_per_K2_per_mol_of_atoms": 1.06, "density_g_per_cm3": 5.88, "volume_Å3_per_atom": 23.83, "magnetic_order": "none", "dimensions_of_bonding": 3, "is_polar": true, "nearest_neighbours_Å": {"Zn–Zn": 2.5, "Zn–Ga": 2.56, "Ba–Zn": 3.42}, "neighbours": {"Ba1": "9 Zn at 3.43 to 3.74 Å, 4 Ga at 3.53 Å and 4 Ba (2 at 3.77 and 2 at 4.21 Å)", "Ba2": "7 Zn (2 at 3.42, 1 at 3.54 and 4 at 3.59 Å), 6 Ga (4 at 3.68 and 2 at 3.78 Å) and 4 Ba (2 at 3.77 and 2 at 4.21 Å)", "Zn1": "4 Zn at 2.56 Å, 2 Ga at 2.56 Å and 3 Ba (1 at 3.43 and 2 at 3.51 Å)", "Zn2": "2 Zn at 2.50 Å, 4 Ga at 2.63 Å and 3 Ba (2 at 3.42 and 1 at 3.54 Å)", "Zn3": "4 Zn (1 at 2.50, 2 at 2.56 and 1 at 2.63 Å), 2 Ga at 2.92 Å and 5 Ba (2 at 3.59, 1 at 3.68 and 2 at 3.74 Å)", "Ga": "5 Zn (1 at 2.56, 2 at 2.63 and 2 at 2.92 Å), 1 Ga at 2.66 Å and 5 Ba (2 at 3.53, 2 at 3.68 and 1 at 3.78 Å)"}, "lowest_mixture_of_other_formulas": [{"formula": "BaZn5", "space_group": "Cmcm", "share_of_atoms": 0.6, "formation_energy_eV_per_atom": -0.26, "structure_is_from": "the Materials Project"}, {"formula": "BaGa2", "space_group": "P6/mmm", "share_of_atoms": 0.263, "formation_energy_eV_per_atom": -0.577, "structure_is_from": "the Materials Project"}, {"formula": "Ba5Ga6", "space_group": "P6_3/mcm", "share_of_atoms": 0.138, "formation_energy_eV_per_atom": -0.515, "structure_is_from": "the Materials Project"}], "energy_above_that_mixture_meV_per_atom": 59}, "notes_on_the_results": {"notes": ["No lower state came from starting with parallel spins."]}, "run_times": {"relaxation_and_ground_state": ["The learned potential PET-MAD, first guess at the structure, which DFT may not use (8 atoms): 15 s on 4 vCPUs (AMD EPYC).", "r²SCAN single point, 5 runs (8 atoms): from 7 s (162 k-points, light settings) to 27 s (480 k-points) on 4 vCPUs (AMD EPYC), summing to 95 s.", "r²SCAN relaxation (8 atoms, 225 k-points, 6 steps): 14 s on 16 vCPUs (AMD EPYC).", "r²SCAN single point with band energies (8 atoms, 240 k-points, bands at 208 k-points): 14 s on 16 vCPUs (AMD EPYC).", "Together these used 15 vCPU-minutes."]}}